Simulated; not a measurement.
{"formula": "Li6Cr2O7", "space_group": "P-1", "property": "effective masses", "method": {"name": "r²SCAN+U without spin–orbit coupling or phonons, as the bare bands' conductivity masses, averaged over each edge's carriers at 300 K", "program": "The DFT code and BoltzTraP2 26.3.1"}, "notes": ["A carrier's mass is the harmonic mean over directions.", "The distance to the next band is the least at one k-point, among the states within 0.1 eV of the edge.", "The moments are held in their order, which a real crystal may have lost at 300 K. Another order, even of nearly the same energy, can halve or double a heavy mass.", "Values are capped at 50 mₑ. A heavier mass is only rough, and the interpolation's noise can make it far too light.", "These masses can depend strongly on the U, and with the same U two codes differed by a quarter in one of our tests. Real carriers in such a crystal may hop as small polarons, which are left out.", "The remaining notes are on the crystal's structure and ground state.", "In our tests on oxides, the gap in r²SCAN with a U missed measured ones by 0.5 eV on average, and was about as often too wide as too narrow.", "r²SCAN+U can choose the wrong magnetic order, or give one to a crystal that really has none."], "caution": "Some of these results are doubtful; see the notes after them.", "structure": {"cell": {"a": 5.002, "b": 4.917, "c": 5.667, "alpha": 73.35, "beta": 89.04, "gamma": 79.32}, "sites": [["Li", "2i", 0.1321, 0.2685, 0.1591], ["Li", "2i", 0.1439, 0.295, 0.6948], ["Li", "2i", 0.4242, 0.7458, 0.5635], ["Cr", "2i", 0.3547, 0.7468, 0.0772], ["O", "1a", 0, 0, 0], ["O", "2i", 0.2393, 0.5312, 0.3558], ["O", "2i", 0.2802, 0.529, 0.873], ["O", "2i", 0.5049, 1.0069, 0.7713]], "relaxed_in": "r²SCAN+U (U = 1 eV on Cr)", "starting_structure": "a calculated one from the Open Quantum Materials Database"}, "values": {"electron_mass_mₑ": 12, "electron_masses_by_direction_mₑ": {"at 7° from c": 4.4, "at 6° from a": 43, "normal to the ac plane": "over 50"}, "electron_density_of_states_mass_mₑ": 15, "effective_density_of_conduction_states_at_300_K_per_cm3": 1.5e+21, "distance_to_the_next_conduction_band_of_its_spin_eV": 0.02, "hole_mass_mₑ": 10, "hole_masses_by_direction_mₑ": {"at 11° from a": 5.7, "at 14° from c": 12, "at 8° from the normal to the ac plane": 38}, "hole_density_of_states_mass_mₑ": 11, "effective_density_of_valence_states_at_300_K_per_cm3": 9e+20, "distance_to_the_next_valence_band_of_its_spin_eV": 0.05}, "ground_state": {"method": "r²SCAN+U", "program": "dft", "energy_above_hull_meV_per_atom": 25, "magnetic_order": "antiferromagnetic"}, "notes_on_the_results": {"notes": ["Electrons: 4.44 mₑ at 7° from c, 42.6 at 6° from a and 830 normal to the ac plane, with a harmonic mean of 12.0. Their density-of-states mass, with all bands and valleys, is 15.3 mₑ. At the edge's own wavevector, the next band of its spin lies 0.11 eV higher. Among the states within 0.1 eV of the edge, that vertical distance falls to about 0.02 eV.", "The gap of these bands, 1.02 eV, is well under HSE06's, 2.68, but HSE06 can overstate the gaps of such compounds, so either may be the nearer.", "The magnetic cell is twice as large as the crystal's primitive cell. That folds the bands, so the next band can be the same one, brought from another wavevector."], "on_the_method": {"known_error": "We have no test on magnets or on bands as narrow as its electrons' and holes', whose masses depend strongly on the functional and the U, and whose real carriers often hop as small polarons."}}, "run_times": {"this_property": ["r²SCAN+U single point with band energies, 6 runs (30 atoms, 168 k-points, spin-polarised): from 34 s (bands at 55 k-points) to 2.9 min (bands at 320 k-points) on 16 vCPUs (Intel Xeon), summing to 8.1 min.", "BoltzTraP2, band interpolation and Boltzmann transport (30 atoms, 12 bands, 434 irreducible k-points): 10 s on 4 vCPUs (AMD EPYC).", "Together these used 2.2 vCPU-hours."]}}